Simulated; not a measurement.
{"formula": "MgRh5Al4", "space_group": "P4/mmm", "property": "optical response and colour of a metal", "method": {"name": "r²SCAN", "program": "dft", "known_error": "In our tests on 21 metals, its reflectance near 633 nm missed the measured one by 4 percentage points in the median, but by 19 to 28 in copper, TiN and AuAl₂, and in an earlier test by 38 in VN."}, "notes": ["The spectrum is that of independent particles, without local fields or spin–orbit coupling. The free electrons' damping isn't calculated, but taken as 0.1 eV. The transitions between bands are smeared by 0.1 eV, and their lifetimes, which would smooth peaks and dips, are left out.", "A reflectance is a flat surface's at normal incidence, and the colour is that of its mirror reflection in daylight. They and ε are means over polarisations. The film is free-standing and has that mean ε, and the sunlight is AM1.5G. The sphere is far smaller than the wavelength, and a value for a range is a mean over photon energy.", "The lowest plasmon is taken as the first energy at which ε₁ rises through zero with an ε₂ under 2, or under 5 if that zero is sharp. The strongest peak of energy loss can lie far higher. Over 8 eV ε₁ often grazes zero, so the plasmon can be many eV wide, and another zero could have counted. Its energy hasn't been tested against measurement."], "values": {"unscreened_plasma_energy_of_free_electrons_eV": 4.45, "least_unscreened_plasma_energy_over_polarisations_eV": 4.09, "polarisation_of_plasmon_and_onset": "across c", "lowest_plasmon_eV": 19.3, "interband_onset_eV": null, "reflectance_percent": {"450 nm": 48, "550 nm": 50, "633 nm": 53, "650 nm": 53}, "permittivity_at_633_nm": {"ε1": -0.69, "ε2": 18}, "interband_ε2": {"0.5 eV": 38, "0.75 eV": 21, "1 eV": 23, "1.25 eV": 24, "1.5 eV": 22, "2 eV": 18, "3 eV": 12, "5 eV": 4.7}, "plasmonic_quality_−ε1/ε2_at_633_nm": 0.04, "colour_CIELAB": {"L*": 76, "a*": 1, "b*": 3, "C*": 3}, "sunlight_absorbed_by_an_opaque_piece_percent": 45, "daylight_through_a_10_nm_film_percent": 28, "width_of_hyperbolic_range_eV": 0.0, "absorption_of_a_small_sphere_in_water_um2_per_um3": {"400 to 700 nm": 18, "700 to 1350 nm": 6.1}, "mean_interband_ε2_from_800_to_2500_nm": 24}, "structure": {"cell": {"a": 2.989, "c": 15.079}, "sites": [["Mg", "1a", 0, 0, 0], ["Rh", "1d", 0.5, 0.5, 0.5], ["Rh", "2h", 0.5, 0.5, 0.1098], ["Rh", "2h", 0.5, 0.5, 0.3041], ["Al", "2g", 0, 0, 0.2011], ["Al", "2g", 0, 0, 0.4005]], "relaxed_in": "r²SCAN", "starting_structure": "a calculated one from the Open Quantum Materials Database"}, "ground_state": {"method": "r²SCAN", "program": "dft", "energy_above_hull_meV_per_atom": 13, "magnetic_order": "none"}, "notes_on_the_results": {"notes": ["The free electrons' plasma energy is 4.45 eV (4.6 across c and 4.1 along c). The plasmon is given for light polarised across c, where the crystal conducts best. That polarisation's ε₁ first rises through zero at 1.07 eV, but with an ε₂ of 24 that is too damped to count as a plasmon. The lowest zero that is sharp, or has little loss, is the plasmon at 19.30 eV.", "Up to 8 eV, the mean ε₂ of the transitions between bands has a local peak of 7.9 at 6.4 eV. For light polarised across c, the ε₂ of the transitions between bands is already over 1 at 0.3 eV, the lowest energy that is looked at, so no onset is given. A clear window, in which it stays under 1 just above the plasmon, is looked for only where the plasmon lies under 5 eV.", "Between 0.5 and 5 eV, a small sphere of it in water absorbs with its most prominent peak at 4.52 eV, where its cross-section for each volume is 60 μm² per μm³ and ε is 0.17 + 5.6i for the polarisation that absorbs most. The sphere's plasmon needs ε₁ near −3.5 and a small ε₂.", "From 1.39 eV to 1.85 eV, ε₁ is negative for one polarisation and positive for another, and that is the widest of several such stretches. But to count as hyperbolic it has to be larger in size than ε₂ in both, and no such range is 0.05 eV wide. Within that stretch it comes nearest at 1.59 eV, where ε is 0.57 + 22i across c and −0.62 + 23i along c."]}, "run_times": {"this_property": ["r²SCAN single point with independent-particle optics (10 atoms, 400 k-points, 123 bands, k·p interpolation between the k-points): 97 s on 4 vCPUs (AMD EPYC)."]}}